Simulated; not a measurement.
{"formula": "ScPt8", "space_group": "I4/mmm", "property": "optical response and colour of a metal", "method": {"name": "r²SCAN", "program": "dft", "known_error": "In our tests on 21 metals, its reflectance near 633 nm missed the measured one by 4 percentage points in the median, but by 19 to 28 in copper, TiN and AuAl₂, and in an earlier test by 38 in VN."}, "notes": ["The spectrum is that of independent particles, without local fields or spin–orbit coupling. The free electrons' damping isn't calculated, but taken as 0.1 eV. The transitions between bands are smeared by 0.1 eV, and their lifetimes, which would smooth peaks and dips, are left out.", "A reflectance is a flat surface's at normal incidence, and the colour is that of its mirror reflection in daylight. They and ε are means over polarisations. The film is free-standing and has that mean ε, and the sunlight is AM1.5G. The sphere is far smaller than the wavelength, and a value for a range is a mean over photon energy. The dip is the lowest clear local minimum from 390 to 750 nm, and its place is only rough.", "The lowest plasmon is taken as the first energy at which ε₁ rises through zero with an ε₂ under 2, or under 5 if that zero is sharp."], "structure": {"cell": {"a": 8.401, "c": 3.949}, "sites": [["Sc", "2a", 0, 0, 0], ["Pt", "8h", 0.3354, 0.3354, 0], ["Pt", "8i", 0.3312, 0, 0]], "relaxed_in": "r²SCAN", "starting_structure": "a calculated one, made by putting other elements into a structure from the Materials Project or the Crystallography Open Database and relaxing it with the learned potential PET-OMat"}, "values": {"unscreened_plasma_energy_of_free_electrons_eV": 6.01, "least_unscreened_plasma_energy_over_polarisations_eV": 5.88, "polarisation_of_plasmon_and_onset": "none, as they are those of the mean ε", "lowest_plasmon_eV": null, "interband_onset_eV": null, "reflectance_percent": {"450 nm": 57, "550 nm": 62, "633 nm": 67, "650 nm": 67}, "permittivity_at_633_nm": {"ε1": -12, "ε2": 22}, "dip_in_reflectance": {"wavelength_nm": 420, "reflectance_percent": 54}, "interband_ε2": {"0.5 eV": 107, "0.75 eV": 74, "1 eV": 49, "1.25 eV": 37, "1.5 eV": 28, "2 eV": 21, "3 eV": 16, "5 eV": 6.8}, "plasmonic_quality_−ε1/ε2_at_633_nm": 0.54, "colour_CIELAB": {"L*": 83, "a*": 1, "b*": 5, "C*": 5}, "sunlight_absorbed_by_an_opaque_piece_percent": 29, "daylight_through_a_10_nm_film_percent": 21, "width_of_hyperbolic_range_eV": 0.0, "absorption_of_a_small_sphere_in_water_um2_per_um3": {"400 to 700 nm": 14, "700 to 1350 nm": 3.2}, "mean_interband_ε2_from_800_to_2500_nm": 55}, "ground_state": {"method": "r²SCAN", "program": "dft", "energy_above_hull_meV_per_atom": 0, "magnetic_order": "none"}, "notes_on_the_results": {"notes": ["The free electrons' plasma energy is 6.01 eV (5.9 across c and 6.3 along c). The mean ε₁ first rises through zero at 8.14 eV, but with an ε₂ of 3.8 that is too damped to count as a plasmon. With such a loss a zero counts only if its width is under a fifth of its energy, and this one's width is 3.54 eV. The mean ε has no plasmon up to 24 eV.", "The mean ε₂ of the transitions between bands is already over 1 at 0.3 eV, the lowest energy that is looked at, so no onset is given.", "At 633 nm, depending on the polarisation, it reflects 66% across c and 69% along c, a contrast of 4 points by the unrounded values.", "The absorption of a small sphere of it in water has no strong, clear peak between 0.5 and 5 eV, but rises to 78 μm² per μm³ by 5 eV. The sphere's plasmon needs ε₁ near −3.5 and a small ε₂.", "From 7.85 eV to 8 eV, the highest that is looked at, ε₁ is negative for one polarisation and positive for another. But to count as hyperbolic it has to be larger in size than ε₂ in both, and no such range is 0.05 eV wide. Within that stretch it comes nearest at 7.92 eV, where ε is 0.07 + 4.0i across c and −0.47 + 4.2i along c."]}, "run_times": {"this_property": ["r²SCAN single point with independent-particle optics (9 atoms, 648 k-points, 169 bands, k·p interpolation between the k-points): 1.8 min on 4 vCPUs (AMD EPYC)."]}}